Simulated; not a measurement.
{"material": "amorphous Hf₂Nb₂O₉ on 4H-SiC", "family": "amorphous insulators on GaN and silicon carbide", "design": {"channel": "4H-SiC", "host": "Hf", "guest": "Nb", "share": 0.5, "nitrogen": 0}, "what": "one periodic stack of amorphous Hf₂Nb₂O₉ and 4H-SiC(0001), with two interfaces", "formula": "Hf14Nb14C120H24O75Si120", "method": "Quenched from the melt with the learned potential PET-MAD, and partly relaxed in r²SCAN with the channel's inner planes held. The barriers use this stack's line-up, HSE06 edges for the channel, and dielectric-dependent PBE0 edges for the vibrating glass. The channel is two mirrored halves, whose backs are capped with hydrogen and face each other across a gap.", "check_against_measurements": {"summary": "Barriers for holes were compared with 18 photoemission values from three groups, mostly of simple oxides on GaN. A change of insulator within one group's values was 0.63 eV off, against 1.03 eV for predicting no change, but among the metal oxides alone it was hardly better than predicting no change. Barriers for electrons failed the same check (1.6 eV off, no better than no change), and oxynitrides, the interface's own dipole and the other properties are unchecked.", "properties": {"barrier for holes": {"bar": "missed, with an error in a change of 0.63 eV, where 0.5 was allowed and predicting no change gives 1.03", "least_change_taken_as_resolved": "0.65 eV"}}, "failed": {"barrier for electrons": "an error in a change of 1.63 eV, against a bar of 0.50 and 1.60 for predicting no change"}}, "known_limit": "Against 12 measured cases on GaN and SiC, ten of this method's conduction edges were within about 0.8 eV, as often high as low. MgO's was about 3 eV too low, and that of an oxide of Al and Ti 1.5 eV too high. So a change in the barrier for electrons between insulators was no better than predicting none.", "caveats": ["By our own rule, a cell is partly crystallised if its cations' strongest Bragg peak is over half a perfect crystal's. Glassy ones have 0.15 to 0.4 of it, and some lie between.", "The hybrid's gaps of these glasses can miss those of real films by about 2 eV either way. Silica's is 9.9 eV against a measured 8.9 (Afanas'ev and Stesmans, 2000), and MgO's barriers on GaN are 2.3 eV for holes and 0.1 for electrons, against a measured 1.2 and 2.8 (Supardan and colleagues, 2019)."], "against_photoemission": "This very pair wasn't compared. In the check's Al₂Hf₂O₇ on 4H-SiC, the insulator's conduction edge over the channel's valence edge is 0.24 eV below one group's measured value, and the barrier for holes is 1.01 eV above one group's measured value. In the check's HfO₂ on 4H-SiC, the insulator's conduction edge over the channel's valence edge is 0.23 eV above one group's measured value, and the barrier for holes is 0.57 eV above one group's measured value. This design may miss by another amount.", "quench_ps": 13.8, "partly_crystallised": false, "strongest_bragg_peak_of_the_cations": 0.321, "barriers_ev": {"electrons": 0.166, "holes": 2.189}, "r2scan_gap_at_one_k_point_ev": 2.011, "largest_force_left_ev_angstrom": 0.102, "structure_from_learned_potential": {"lattice_angstrom": [[9.228, 5.328, 0.0], [-9.228, 5.328, 0.0], [0.0, 0.0, 43.973]], "sites_fractional": [["Si", 0.9949, 0.4987, 0.6233], ["Si", 0.1613, 0.8288, 0.6243], ["Si", 0.9931, 0.9958, 0.6237], ["Si", 0.1609, 0.3328, 0.6213], ["Si", 0.3313, 0.6665, 0.6237], ["Si", 0.3293, 0.1619, 0.6269], ["Si", 0.4939, 0.4973, 0.6239], ["Si", 0.6631, 0.8269, 0.6229], ["Si", 0.4981, 0.9956, 0.6224], ["Si", 0.6661, 0.3311, 0.6228], ["Si", 0.829, 0.6655, 0.6236], ["Si", 0.8302, 0.1653, 0.624], ["C", 0.1642, 0.6648, 0.6094], ["C", 0.3295, 0.9963, 0.6102], ["C", 0.1631, 0.1633, 0.6104], ["C", 0.3291, 0.4994, 0.6088], ["C", 0.4984, 0.8298, 0.6088], ["C", 0.4954, 0.3296, 0.6106], ["C", 0.6631, 0.6624, 0.6087], ["C", 0.8286, 0.9974, 0.6094], ["C", 0.6639, 0.1629, 0.6087], ["C", 0.8302, 0.5005, 0.6088], ["C", 0.9971, 0.8317, 0.6095], ["C", 0.9934, 0.3316, 0.6084], ["Si", 0.1664, 0.6664, 0.5663], ["Si", 0.3325, 0.9997, 0.5667], ["Si", 0.1664, 0.1657, 0.5666], ["Si", 0.3327, 0.5003, 0.566], ["Si", 0.4998, 0.8326, 0.5659], ["Si", 0.4987, 0.3323, 0.5669], ["Si", 0.6662, 0.6657, 0.566], ["Si", 0.8324, 0.9997, 0.5662], ["Si", 0.6664, 0.1659, 0.5659], ["Si", 0.8327, 0.5004, 0.566], ["Si", 0.9997, 0.8331, 0.5663], ["Si", 0.9984, 0.3331, 0.5658], ["C", 0.1667, 0.5, 0.5517], ["C", 0.3333, 0.8333, 0.5517], ["C", 0.1667, 1.0, 0.5517], ["C", 0.3333, 0.3333, 0.5517], ["C", 0.5, 0.6667, 0.5517], ["C", 0.5, 0.1667, 0.5517], ["C", 0.6667, 0.5, 0.5517], ["C", 0.8333, 0.8333, 0.5517], ["C", 0.6667, 1.0, 0.5517], ["C", 0.8333, 0.3333, 0.5517], ["C", 0.0, 0.6667, 0.5517], ["C", 0.0, 0.1667, 0.5517], ["Si", 0.1667, 0.5, 0.5087], ["Si", 0.3333, 0.8333, 0.5087], ["Si", 0.1667, 1.0, 0.5087], ["Si", 0.3333, 0.3333, 0.5087], ["Si", 0.5, 0.6667, 0.5087], ["Si", 0.5, 0.1667, 0.5087], ["Si", 0.6667, 0.5, 0.5087], ["Si", 0.8333, 0.8333, 0.5087], ["Si", 0.6667, 1.0, 0.5087], ["Si", 0.8333, 0.3333, 0.5087], ["Si", 0.0, 0.6667, 0.5087], ["Si", 0.0, 0.1667, 0.5087], ["C", 0.1667, 0.6667, 0.4943], ["C", 0.3333, 0.0, 0.4943], ["C", 0.1667, 0.1667, 0.4943], ["C", 0.3333, 0.5, 0.4943], ["C", 0.5, 0.8333, 0.4943], ["C", 0.5, 0.3333, 0.4943], ["C", 0.6667, 0.6667, 0.4943], ["C", 0.8333, 0.0, 0.4943], ["C", 0.6667, 0.1667, 0.4943], ["C", 0.8333, 0.5, 0.4943], ["C", 0.0, 0.8333, 0.4943], ["C", 0.0, 0.3333, 0.4943], ["Si", 0.1667, 0.6667, 0.4514], ["Si", 0.3333, 0.0, 0.4514], ["Si", 0.1667, 0.1667, 0.4514], ["Si", 0.3333, 0.5, 0.4514], ["Si", 0.5, 0.8333, 0.4514], ["Si", 0.5, 0.3333, 0.4514], ["Si", 0.6667, 0.6667, 0.4514], ["Si", 0.8333, 0.0, 0.4514], ["Si", 0.6667, 0.1667, 0.4514], ["Si", 0.8333, 0.5, 0.4514], ["Si", 0.0, 0.8333, 0.4514], ["Si", 0.0, 0.3333, 0.4514], ["C", 1.0, 0.5, 0.4372], ["C", 0.1667, 0.8333, 0.4372], ["C", 0.0, 0.0, 0.4372], ["C", 0.1667, 0.3333, 0.4372], ["C", 0.3333, 0.6667, 0.4372], ["C", 0.3333, 0.1667, 0.4372], ["C", 0.5, 0.5, 0.4372], ["C", 0.6667, 0.8333, 0.4372], ["C", 0.5, 1.0, 0.4372], ["C", 0.6667, 0.3333, 0.4372], ["C", 0.8333, 0.6667, 0.4372], ["C", 0.8333, 0.1667, 0.4372], ["Si", 1.0, 0.5, 0.3942], ["Si", 0.1667, 0.8333, 0.3942], ["Si", 0.0, 0.0, 0.3942], ["Si", 0.1667, 0.3333, 0.3942], ["Si", 0.3333, 0.6667, 0.3942], ["Si", 0.3333, 0.1667, 0.3942], ["Si", 0.5, 0.5, 0.3942], ["Si", 0.6667, 0.8333, 0.3942], ["Si", 0.5, 1.0, 0.3942], ["Si", 0.6667, 0.3333, 0.3942], ["Si", 0.8333, 0.6667, 0.3942], ["Si", 0.8333, 0.1667, 0.3942], ["C", 0.1667, 0.6667, 0.3798], ["C", 0.3333, 0.0, 0.3798], ["C", 0.1667, 0.1667, 0.3798], ["C", 0.3333, 0.5, 0.3798], ["C", 0.5, 0.8333, 0.3798], ["C", 0.5, 0.3333, 0.3798], ["C", 0.6667, 0.6667, 0.3798], ["C", 0.8333, 0.0, 0.3798], ["C", 0.6667, 0.1667, 0.3798], ["C", 0.8333, 0.5, 0.3798], ["C", 0.0, 0.8333, 0.3798], ["C", 0.0, 0.3333, 0.3798], ["H", 0.1667, 0.6667, 0.3555], ["H", 0.3333, 0.0, 0.3555], ["H", 0.1667, 0.1667, 0.3555], ["H", 0.3333, 0.5, 0.3555], ["H", 0.5, 0.8333, 0.3555], ["H", 0.5, 0.3333, 0.3555], ["H", 0.6667, 0.6667, 0.3555], ["H", 0.8333, 0.0, 0.3555], ["H", 0.6667, 0.1667, 0.3555], ["H", 0.8333, 0.5, 0.3555], ["H", 0.0, 0.8333, 0.3555], ["H", 0.0, 0.3333, 0.3555], ["Si", 0.9995, 0.5055, 0.9999], ["Si", 0.17, 0.8386, 0.0012], ["Si", 0.0028, 0.0092, 0.0006], ["Si", 0.1684, 0.3387, 0.0004], ["Si", 0.3324, 0.6683, 0.9987], ["Si", 0.3332, 0.1719, 0.0007], ["Si", 0.5012, 0.5071, 0.9983], ["Si", 0.6712, 0.8357, 0.9992], ["Si", 0.5006, 0.0061, 0.9998], ["Si", 0.6693, 0.3372, 0.9988], ["Si", 0.8348, 0.6702, 0.0008], ["Si", 0.8285, 0.1673, 0.9994], ["C", 0.1676, 0.67, 0.0142], ["C", 0.3354, 0.0052, 0.015], ["C", 0.1688, 0.173, 0.0152], ["C", 0.3345, 0.504, 0.0143], ["C", 0.5018, 0.8372, 0.0123], ["C", 0.5023, 0.339, 0.0128], ["C", 0.6679, 0.6695, 0.0144], ["C", 0.8332, 0.0038, 0.0142], ["C", 0.6658, 0.1702, 0.0144], ["C", 0.8332, 0.5031, 0.0146], ["C", 0.0017, 0.8387, 0.0138], ["C", 0.9982, 0.3355, 0.013], ["Si", 0.1669, 0.667, 0.0571], ["Si", 0.334, 0.001, 0.0575], ["Si", 0.1672, 0.168, 0.0576], ["Si", 0.3338, 0.5007, 0.057], ["Si", 0.5004, 0.8339, 0.0564], ["Si", 0.5007, 0.3347, 0.0565], ["Si", 0.6665, 0.6668, 0.0571], ["Si", 0.833, 0.0006, 0.0571], ["Si", 0.6664, 0.1673, 0.0572], ["Si", 0.8329, 0.5002, 0.0573], ["Si", 0.0002, 0.8342, 0.0572], ["Si", 0.9995, 0.3335, 0.0567], ["C", 0.1667, 0.5, 0.0715], ["C", 0.3333, 0.8333, 0.0715], ["C", 0.1667, 1.0, 0.0715], ["C", 0.3333, 0.3333, 0.0715], ["C", 0.5, 0.6667, 0.0715], ["C", 0.5, 0.1667, 0.0715], ["C", 0.6667, 0.5, 0.0715], ["C", 0.8333, 0.8333, 0.0715], ["C", 0.6667, 1.0, 0.0715], ["C", 0.8333, 0.3333, 0.0715], ["C", 0.0, 0.6667, 0.0715], ["C", 0.0, 0.1667, 0.0715], ["Si", 0.1667, 0.5, 0.1145], ["Si", 0.3333, 0.8333, 0.1145], ["Si", 0.1667, 1.0, 0.1145], ["Si", 0.3333, 0.3333, 0.1145], ["Si", 0.5, 0.6667, 0.1145], ["Si", 0.5, 0.1667, 0.1145], ["Si", 0.6667, 0.5, 0.1145], ["Si", 0.8333, 0.8333, 0.1145], ["Si", 0.6667, 1.0, 0.1145], ["Si", 0.8333, 0.3333, 0.1145], ["Si", 0.0, 0.6667, 0.1145], ["Si", 0.0, 0.1667, 0.1145], ["C", 0.1667, 0.6667, 0.1289], ["C", 0.3333, 0.0, 0.1289], ["C", 0.1667, 0.1667, 0.1289], ["C", 0.3333, 0.5, 0.1289], ["C", 0.5, 0.8333, 0.1289], ["C", 0.5, 0.3333, 0.1289], ["C", 0.6667, 0.6667, 0.1289], ["C", 0.8333, 0.0, 0.1289], ["C", 0.6667, 0.1667, 0.1289], ["C", 0.8333, 0.5, 0.1289], ["C", 0.0, 0.8333, 0.1289], ["C", 0.0, 0.3333, 0.1289], ["Si", 0.1667, 0.6667, 0.1718], ["Si", 0.3333, 0.0, 0.1718], ["Si", 0.1667, 0.1667, 0.1718], ["Si", 0.3333, 0.5, 0.1718], ["Si", 0.5, 0.8333, 0.1718], ["Si", 0.5, 0.3333, 0.1718], ["Si", 0.6667, 0.6667, 0.1718], ["Si", 0.8333, 0.0, 0.1718], ["Si", 0.6667, 0.1667, 0.1718], ["Si", 0.8333, 0.5, 0.1718], ["Si", 0.0, 0.8333, 0.1718], ["Si", 0.0, 0.3333, 0.1718], ["C", 1.0, 0.5, 0.186], ["C", 0.1667, 0.8333, 0.186], ["C", 0.0, 0.0, 0.186], ["C", 0.1667, 0.3333, 0.186], ["C", 0.3333, 0.6667, 0.186], ["C", 0.3333, 0.1667, 0.186], ["C", 0.5, 0.5, 0.186], ["C", 0.6667, 0.8333, 0.186], ["C", 0.5, 1.0, 0.186], ["C", 0.6667, 0.3333, 0.186], ["C", 0.8333, 0.6667, 0.186], ["C", 0.8333, 0.1667, 0.186], ["Si", 1.0, 0.5, 0.229], ["Si", 0.1667, 0.8333, 0.229], ["Si", 0.0, 0.0, 0.229], ["Si", 0.1667, 0.3333, 0.229], ["Si", 0.3333, 0.6667, 0.229], ["Si", 0.3333, 0.1667, 0.229], ["Si", 0.5, 0.5, 0.229], ["Si", 0.6667, 0.8333, 0.229], ["Si", 0.5, 1.0, 0.229], ["Si", 0.6667, 0.3333, 0.229], ["Si", 0.8333, 0.6667, 0.229], ["Si", 0.8333, 0.1667, 0.229], ["C", 0.1667, 0.6667, 0.2434], ["C", 0.3333, 0.0, 0.2434], ["C", 0.1667, 0.1667, 0.2434], ["C", 0.3333, 0.5, 0.2434], ["C", 0.5, 0.8333, 0.2434], ["C", 0.5, 0.3333, 0.2434], ["C", 0.6667, 0.6667, 0.2434], ["C", 0.8333, 0.0, 0.2434], ["C", 0.6667, 0.1667, 0.2434], ["C", 0.8333, 0.5, 0.2434], ["C", 0.0, 0.8333, 0.2434], ["C", 0.0, 0.3333, 0.2434], ["H", 0.1667, 0.6667, 0.2677], ["H", 0.3333, 0.0, 0.2677], ["H", 0.1667, 0.1667, 0.2677], ["H", 0.3333, 0.5, 0.2677], ["H", 0.5, 0.8333, 0.2677], ["H", 0.5, 0.3333, 0.2677], ["H", 0.6667, 0.6667, 0.2677], ["H", 0.8333, 0.0, 0.2677], ["H", 0.6667, 0.1667, 0.2677], ["H", 0.8333, 0.5, 0.2677], ["H", 0.0, 0.8333, 0.2677], ["H", 0.0, 0.3333, 0.2677], ["O", 0.6637, 0.0613, 0.896], ["Nb", 0.8222, 0.8511, 0.6914], ["O", 0.2687, 0.0296, 0.8576], ["O", 0.3131, 0.6144, 0.8925], ["O", 0.5295, 0.2839, 0.7048], ["O", 0.1127, 0.0046, 0.7945], ["Hf", 0.4823, 0.6398, 0.6931], ["Nb", 0.8397, 0.3331, 0.7522], ["O", 0.501, 0.9881, 0.6601], ["O", 0.0118, 0.0372, 0.9643], ["O", 0.2965, 0.4732, 0.7102], ["O", 0.4124, 0.0201, 0.7099], ["O", 0.4463, 0.6967, 0.8163], ["O", 0.0219, 0.0187, 0.86], ["O", 0.8193, 0.3521, 0.7978], ["O", 0.8793, 0.1659, 0.8406], ["O", 0.6572, 0.851, 0.7155], ["Nb", 0.6866, 0.1795, 0.9308], ["O", 0.8681, 0.8518, 0.905], ["Hf", 0.5831, 0.4287, 0.7391], ["O", 0.1757, 0.3448, 0.9628], ["Hf", 0.4524, 0.0349, 0.8715], ["O", 0.8424, 0.8961, 0.7656], ["O", 0.9663, 0.9836, 0.6612], ["O", 0.625, 0.6024, 0.7148], ["O", 0.9607, 0.1542, 0.9097], ["O", 0.6917, 0.8298, 0.9623], ["Hf", 0.0156, 0.8665, 0.7617], ["O", 0.4181, 0.8493, 0.8544], ["O", 0.2833, 0.8943, 0.9023], ["O", 0.9865, 0.5075, 0.6601], ["O", 0.3214, 0.1642, 0.9633], ["Hf", 0.3512, 0.5327, 0.9311], ["O", 0.534, 0.1013, 0.8273], ["O", 0.0147, 0.3628, 0.7163], ["O", 0.6844, 0.3229, 0.659], ["O", 0.2952, 0.8424, 0.7916], ["Hf", 0.9426, 0.6105, 0.6921], ["O", 0.8358, 0.1673, 0.662], ["O", 0.6852, 0.3369, 0.9615], ["O", 0.8868, 0.1806, 0.7698], ["Hf", 0.3088, 0.8259, 0.6912], ["Nb", 0.4699, 0.6891, 0.8651], ["O", 0.3059, 0.5248, 0.7702], ["Nb", 0.2126, 0.5433, 0.7368], ["Nb", 0.0156, 0.226, 0.6899], ["O", 0.1268, 0.6718, 0.7154], ["Hf", 0.1894, 0.1266, 0.8288], ["O", 0.8363, 0.6682, 0.9631], ["O", 0.7135, 0.5466, 0.9157], ["O", 0.6621, 0.8081, 0.6606], ["O", 0.8128, 0.4649, 0.724], ["Nb", 0.8732, 0.5334, 0.9312], ["O", 0.4978, 0.0255, 0.9618], ["O", 0.9026, 0.0372, 0.7123], ["Hf", 0.3977, 0.474, 0.8061], ["O", 0.3248, 0.656, 0.962], ["O", 0.3691, 0.285, 0.7439], ["O", 0.8212, 0.3506, 0.9118], ["O", 0.8006, 0.1574, 0.9621], ["O", 0.5502, 0.671, 0.9092], ["O", 0.7385, 0.4741, 0.8349], ["O", 0.1527, 0.8132, 0.662], ["O", 0.0044, 0.7445, 0.8471], ["O", 0.9189, 0.7772, 0.7154], ["O", 0.0042, 0.6835, 0.9085], ["O", 0.4822, 0.5097, 0.66], ["O", 0.1785, 0.3114, 0.8157], ["Hf", 0.6008, 0.3114, 0.8076], ["O", 0.9912, 0.5175, 0.9631], ["O", 0.2683, 0.3355, 0.9114], ["O", 0.0366, 0.4657, 0.7661], ["O", 0.5969, 0.9441, 0.7757], ["O", 0.5708, 0.4819, 0.7844], ["Nb", 0.456, 0.883, 0.8087], ["O", 0.497, 0.1532, 0.9128], ["Nb", 0.32, 0.0084, 0.9378], ["O", 0.3465, 0.6888, 0.6614], ["O", 0.632, 0.2858, 0.7626], ["O", 0.5031, 0.5258, 0.9613], ["O", 0.1387, 0.3345, 0.6579], ["O", 0.6682, 0.8428, 0.8613], ["O", 0.1786, 0.9819, 0.7329], ["Nb", 0.3103, 0.1511, 0.7116], ["O", 0.0476, 0.5051, 0.831], ["O", 0.8359, 0.6802, 0.6615], ["O", 0.3797, 0.7304, 0.7219], ["O", 0.9498, 0.6779, 0.7836], ["Nb", 0.1162, 0.1805, 0.9318], ["O", 0.1687, 0.039, 0.917], ["O", 0.7332, 0.1583, 0.7244], ["O", 0.1915, 0.8572, 0.9641], ["Hf", 0.0769, 0.8768, 0.8834], ["Nb", 0.932, 0.5867, 0.8217], ["Nb", 0.7223, 0.7196, 0.9303], ["O", 0.1632, 0.1951, 0.7026], ["Hf", 0.6105, 0.1626, 0.6893], ["O", 0.4507, 0.518, 0.8506], ["O", 0.4004, 0.2745, 0.8192], ["Hf", 0.84, 0.0271, 0.8736], ["O", 0.3229, 0.1461, 0.6636], ["Nb", 0.7519, 0.9892, 0.7493], ["Hf", 0.9889, 0.3142, 0.8103]]}, "structure_after_r2scan": {"lattice_angstrom": [[9.228, 5.328, 0.0], [-9.228, 5.328, 0.0], [0.0, 0.0, 43.973]], "sites_fractional": [["Si", 0.9968, 0.4979, 0.623], ["Si", 0.1631, 0.8282, 0.6242], ["Si", 0.9948, 0.9955, 0.6234], ["Si", 0.1625, 0.3318, 0.6211], ["Si", 0.3328, 0.6659, 0.6233], ["Si", 0.3315, 0.1613, 0.6265], ["Si", 0.4953, 0.4962, 0.6233], ["Si", 0.6644, 0.8263, 0.6226], ["Si", 0.4996, 0.9952, 0.6221], ["Si", 0.6675, 0.3306, 0.6228], ["Si", 0.8306, 0.6651, 0.6231], ["Si", 0.8316, 0.1645, 0.624], ["C", 0.1656, 0.6643, 0.6093], ["C", 0.3309, 0.9958, 0.6101], ["C", 0.1649, 0.1629, 0.6104], ["C", 0.3302, 0.4985, 0.6087], ["C", 0.4999, 0.8295, 0.6086], ["C", 0.4972, 0.329, 0.6105], ["C", 0.6644, 0.662, 0.6086], ["C", 0.8299, 0.9969, 0.6094], ["C", 0.6654, 0.1627, 0.6086], ["C", 0.8316, 0.4998, 0.6088], ["C", 0.9988, 0.8316, 0.6095], ["C", 0.9951, 0.3309, 0.6084], ["Si", 0.1667, 0.6663, 0.5662], ["Si", 0.3326, 0.9994, 0.5666], ["Si", 0.1667, 0.1655, 0.5666], ["Si", 0.3327, 0.5002, 0.5659], ["Si", 0.5001, 0.8325, 0.5658], ["Si", 0.4991, 0.3322, 0.5668], ["Si", 0.6664, 0.6656, 0.5659], ["Si", 0.8325, 0.9996, 0.5661], ["Si", 0.6667, 0.1658, 0.5659], ["Si", 0.8328, 0.5002, 0.566], ["Si", 0.0001, 0.8331, 0.5662], ["Si", 0.9985, 0.3328, 0.5658], ["C", 0.1667, 0.5, 0.5517], ["C", 0.3333, 0.8333, 0.5517], ["C", 0.1667, 1.0, 0.5517], ["C", 0.3333, 0.3333, 0.5517], ["C", 0.5, 0.6667, 0.5517], ["C", 0.5, 0.1667, 0.5517], ["C", 0.6667, 0.5, 0.5517], ["C", 0.8333, 0.8333, 0.5517], ["C", 0.6667, 1.0, 0.5517], ["C", 0.8333, 0.3333, 0.5517], ["C", 0.0, 0.6667, 0.5517], ["C", 0.0, 0.1667, 0.5517], ["Si", 0.1667, 0.5, 0.5087], ["Si", 0.3333, 0.8333, 0.5087], ["Si", 0.1667, 1.0, 0.5087], ["Si", 0.3333, 0.3333, 0.5087], ["Si", 0.5, 0.6667, 0.5087], ["Si", 0.5, 0.1667, 0.5087], ["Si", 0.6667, 0.5, 0.5087], ["Si", 0.8333, 0.8333, 0.5087], ["Si", 0.6667, 1.0, 0.5087], ["Si", 0.8333, 0.3333, 0.5087], ["Si", 0.0, 0.6667, 0.5087], ["Si", 0.0, 0.1667, 0.5087], ["C", 0.1667, 0.6667, 0.4943], ["C", 0.3333, 0.0, 0.4943], ["C", 0.1667, 0.1667, 0.4943], ["C", 0.3333, 0.5, 0.4943], ["C", 0.5, 0.8333, 0.4943], ["C", 0.5, 0.3333, 0.4943], ["C", 0.6667, 0.6667, 0.4943], ["C", 0.8333, 0.0, 0.4943], ["C", 0.6667, 0.1667, 0.4943], ["C", 0.8333, 0.5, 0.4943], ["C", 0.0, 0.8333, 0.4943], ["C", 0.0, 0.3333, 0.4943], ["Si", 0.1667, 0.6667, 0.4514], ["Si", 0.3333, 0.0, 0.4514], ["Si", 0.1667, 0.1667, 0.4514], ["Si", 0.3333, 0.5, 0.4514], ["Si", 0.5, 0.8333, 0.4514], ["Si", 0.5, 0.3333, 0.4514], ["Si", 0.6667, 0.6667, 0.4514], ["Si", 0.8333, 0.0, 0.4514], ["Si", 0.6667, 0.1667, 0.4514], ["Si", 0.8333, 0.5, 0.4514], ["Si", 0.0, 0.8333, 0.4514], ["Si", 0.0, 0.3333, 0.4514], ["C", 1.0, 0.5, 0.4372], ["C", 0.1667, 0.8333, 0.4372], ["C", 0.0, 0.0, 0.4372], ["C", 0.1667, 0.3333, 0.4372], ["C", 0.3333, 0.6667, 0.4372], ["C", 0.3333, 0.1667, 0.4372], ["C", 0.5, 0.5, 0.4372], ["C", 0.6667, 0.8333, 0.4372], ["C", 0.5, 1.0, 0.4372], ["C", 0.6667, 0.3333, 0.4372], ["C", 0.8333, 0.6667, 0.4372], ["C", 0.8333, 0.1667, 0.4372], ["Si", 1.0, 0.5, 0.3942], ["Si", 0.1667, 0.8333, 0.3942], ["Si", 0.0, 0.0, 0.3942], ["Si", 0.1667, 0.3333, 0.3942], ["Si", 0.3333, 0.6667, 0.3942], ["Si", 0.3333, 0.1667, 0.3942], ["Si", 0.5, 0.5, 0.3942], ["Si", 0.6667, 0.8333, 0.3942], ["Si", 0.5, 1.0, 0.3942], ["Si", 0.6667, 0.3333, 0.3942], ["Si", 0.8333, 0.6667, 0.3942], ["Si", 0.8333, 0.1667, 0.3942], ["C", 0.1667, 0.6667, 0.3798], ["C", 0.3333, 0.0, 0.3798], ["C", 0.1667, 0.1667, 0.3798], ["C", 0.3333, 0.5, 0.3798], ["C", 0.5, 0.8333, 0.3798], ["C", 0.5, 0.3333, 0.3798], ["C", 0.6667, 0.6667, 0.3798], ["C", 0.8333, 0.0, 0.3798], ["C", 0.6667, 0.1667, 0.3798], ["C", 0.8333, 0.5, 0.3798], ["C", 0.0, 0.8333, 0.3798], ["C", 0.0, 0.3333, 0.3798], ["H", 0.1667, 0.6667, 0.3555], ["H", 0.3333, 0.0, 0.3555], ["H", 0.1667, 0.1667, 0.3555], ["H", 0.3333, 0.5, 0.3555], ["H", 0.5, 0.8333, 0.3555], ["H", 0.5, 0.3333, 0.3555], ["H", 0.6667, 0.6667, 0.3555], ["H", 0.8333, 0.0, 0.3555], ["H", 0.6667, 0.1667, 0.3555], ["H", 0.8333, 0.5, 0.3555], ["H", 0.0, 0.8333, 0.3555], ["H", 0.0, 0.3333, 0.3555], ["Si", 0.0006, 0.504, 0.0002], ["Si", 0.171, 0.8367, 0.0012], ["Si", 0.0036, 0.0074, 0.0005], ["Si", 0.1693, 0.3371, 0.0004], ["Si", 0.3332, 0.6665, 0.9987], ["Si", 0.3336, 0.1697, 0.0005], ["Si", 0.5025, 0.5054, 0.9986], ["Si", 0.6724, 0.834, 0.9993], ["Si", 0.5022, 0.0042, 0.0001], ["Si", 0.6705, 0.3356, 0.9987], ["Si", 0.8358, 0.6685, 0.001], ["Si", 0.8301, 0.1656, 0.9997], ["C", 0.1686, 0.6687, 0.0142], ["C", 0.3363, 0.0038, 0.0149], ["C", 0.1696, 0.1714, 0.0151], ["C", 0.3354, 0.5026, 0.0143], ["C", 0.5027, 0.8354, 0.0122], ["C", 0.503, 0.337, 0.0125], ["C", 0.669, 0.668, 0.0144], ["C", 0.8342, 0.0022, 0.0142], ["C", 0.6672, 0.1689, 0.0144], ["C", 0.834, 0.5016, 0.0146], ["C", 0.0028, 0.8374, 0.0136], ["C", 0.9994, 0.3344, 0.013], ["Si", 0.1671, 0.6667, 0.0571], ["Si", 0.3341, 0.0008, 0.0575], ["Si", 0.1674, 0.1677, 0.0575], ["Si", 0.3339, 0.5003, 0.057], ["Si", 0.5005, 0.8335, 0.0564], ["Si", 0.5007, 0.3342, 0.0565], ["Si", 0.6667, 0.6665, 0.0572], ["Si", 0.8331, 0.0002, 0.0571], ["Si", 0.6666, 0.167, 0.0572], ["Si", 0.8329, 0.4998, 0.0573], ["Si", 0.0004, 0.834, 0.0571], ["Si", 0.9996, 0.3332, 0.0568], ["C", 0.1667, 0.5, 0.0715], ["C", 0.3333, 0.8333, 0.0715], ["C", 0.1667, 1.0, 0.0715], ["C", 0.3333, 0.3333, 0.0715], ["C", 0.5, 0.6667, 0.0715], ["C", 0.5, 0.1667, 0.0715], ["C", 0.6667, 0.5, 0.0715], ["C", 0.8333, 0.8333, 0.0715], ["C", 0.6667, 1.0, 0.0715], ["C", 0.8333, 0.3333, 0.0715], ["C", 0.0, 0.6667, 0.0715], ["C", 0.0, 0.1667, 0.0715], ["Si", 0.1667, 0.5, 0.1145], ["Si", 0.3333, 0.8333, 0.1145], ["Si", 0.1667, 1.0, 0.1145], ["Si", 0.3333, 0.3333, 0.1145], ["Si", 0.5, 0.6667, 0.1145], ["Si", 0.5, 0.1667, 0.1145], ["Si", 0.6667, 0.5, 0.1145], ["Si", 0.8333, 0.8333, 0.1145], ["Si", 0.6667, 1.0, 0.1145], ["Si", 0.8333, 0.3333, 0.1145], ["Si", 0.0, 0.6667, 0.1145], ["Si", 0.0, 0.1667, 0.1145], ["C", 0.1667, 0.6667, 0.1289], ["C", 0.3333, 0.0, 0.1289], ["C", 0.1667, 0.1667, 0.1289], ["C", 0.3333, 0.5, 0.1289], ["C", 0.5, 0.8333, 0.1289], ["C", 0.5, 0.3333, 0.1289], ["C", 0.6667, 0.6667, 0.1289], ["C", 0.8333, 0.0, 0.1289], ["C", 0.6667, 0.1667, 0.1289], ["C", 0.8333, 0.5, 0.1289], ["C", 0.0, 0.8333, 0.1289], ["C", 0.0, 0.3333, 0.1289], ["Si", 0.1667, 0.6667, 0.1718], ["Si", 0.3333, 0.0, 0.1718], ["Si", 0.1667, 0.1667, 0.1718], ["Si", 0.3333, 0.5, 0.1718], ["Si", 0.5, 0.8333, 0.1718], ["Si", 0.5, 0.3333, 0.1718], ["Si", 0.6667, 0.6667, 0.1718], ["Si", 0.8333, 0.0, 0.1718], ["Si", 0.6667, 0.1667, 0.1718], ["Si", 0.8333, 0.5, 0.1718], ["Si", 0.0, 0.8333, 0.1718], ["Si", 0.0, 0.3333, 0.1718], ["C", 1.0, 0.5, 0.186], ["C", 0.1667, 0.8333, 0.186], ["C", 0.0, 0.0, 0.186], ["C", 0.1667, 0.3333, 0.186], ["C", 0.3333, 0.6667, 0.186], ["C", 0.3333, 0.1667, 0.186], ["C", 0.5, 0.5, 0.186], ["C", 0.6667, 0.8333, 0.186], ["C", 0.5, 1.0, 0.186], ["C", 0.6667, 0.3333, 0.186], ["C", 0.8333, 0.6667, 0.186], ["C", 0.8333, 0.1667, 0.186], ["Si", 1.0, 0.5, 0.229], ["Si", 0.1667, 0.8333, 0.229], ["Si", 0.0, 0.0, 0.229], ["Si", 0.1667, 0.3333, 0.229], ["Si", 0.3333, 0.6667, 0.229], ["Si", 0.3333, 0.1667, 0.229], ["Si", 0.5, 0.5, 0.229], ["Si", 0.6667, 0.8333, 0.229], ["Si", 0.5, 1.0, 0.229], ["Si", 0.6667, 0.3333, 0.229], ["Si", 0.8333, 0.6667, 0.229], ["Si", 0.8333, 0.1667, 0.229], ["C", 0.1667, 0.6667, 0.2434], ["C", 0.3333, 0.0, 0.2434], ["C", 0.1667, 0.1667, 0.2434], ["C", 0.3333, 0.5, 0.2434], ["C", 0.5, 0.8333, 0.2434], ["C", 0.5, 0.3333, 0.2434], ["C", 0.6667, 0.6667, 0.2434], ["C", 0.8333, 0.0, 0.2434], ["C", 0.6667, 0.1667, 0.2434], ["C", 0.8333, 0.5, 0.2434], ["C", 0.0, 0.8333, 0.2434], ["C", 0.0, 0.3333, 0.2434], ["H", 0.1667, 0.6667, 0.2677], ["H", 0.3333, 0.0, 0.2677], ["H", 0.1667, 0.1667, 0.2677], ["H", 0.3333, 0.5, 0.2677], ["H", 0.5, 0.8333, 0.2677], ["H", 0.5, 0.3333, 0.2677], ["H", 0.6667, 0.6667, 0.2677], ["H", 0.8333, 0.0, 0.2677], ["H", 0.6667, 0.1667, 0.2677], ["H", 0.8333, 0.5, 0.2677], ["H", 0.0, 0.8333, 0.2677], ["H", 0.0, 0.3333, 0.2677], ["O", 0.6736, 0.0557, 0.8973], ["Nb", 0.8259, 0.8474, 0.6907], ["O", 0.2739, 0.0214, 0.8571], ["O", 0.3154, 0.6045, 0.8919], ["O", 0.5365, 0.2795, 0.7045], ["O", 0.1248, 0.998, 0.7939], ["Hf", 0.4852, 0.6344, 0.6924], ["Nb", 0.8487, 0.3311, 0.7519], ["O", 0.5044, 0.9874, 0.6597], ["O", 0.0138, 0.0339, 0.9641], ["O", 0.299, 0.4698, 0.7095], ["O", 0.4219, 0.0188, 0.7097], ["O", 0.4504, 0.6888, 0.8165], ["O", 0.0256, 0.0086, 0.8592], ["O", 0.8286, 0.3468, 0.7974], ["O", 0.8835, 0.1564, 0.8409], ["O", 0.6665, 0.8434, 0.7167], ["Nb", 0.6906, 0.1751, 0.9312], ["O", 0.8692, 0.8462, 0.905], ["Hf", 0.589, 0.4224, 0.7388], ["O", 0.1771, 0.3417, 0.9627], ["Hf", 0.4564, 0.0286, 0.8716], ["O", 0.8562, 0.8969, 0.7659], ["O", 0.9694, 0.9843, 0.6611], ["O", 0.6252, 0.5925, 0.7138], ["O", 0.9723, 0.1522, 0.909], ["O", 0.694, 0.8269, 0.9623], ["Hf", 0.0252, 0.8612, 0.761], ["O", 0.426, 0.8444, 0.8548], ["O", 0.2871, 0.8883, 0.9026], ["O", 0.9902, 0.5053, 0.6599], ["O", 0.3211, 0.1596, 0.9629], ["Hf", 0.3542, 0.529, 0.9317], ["O", 0.5415, 0.0976, 0.8277], ["O", 0.0207, 0.3574, 0.7166], ["O", 0.6876, 0.3218, 0.659], ["O", 0.3059, 0.8351, 0.7911], ["Hf", 0.9483, 0.6096, 0.6913], ["O", 0.837, 0.1655, 0.6622], ["O", 0.688, 0.3342, 0.9614], ["O", 0.898, 0.1787, 0.7697], ["Hf", 0.3131, 0.824, 0.691], ["Nb", 0.4743, 0.6809, 0.8651], ["O", 0.3127, 0.5192, 0.7697], ["Nb", 0.2197, 0.5422, 0.7368], ["Nb", 0.0211, 0.2219, 0.6897], ["O", 0.1311, 0.67, 0.7149], ["Hf", 0.196, 0.1188, 0.8285], ["O", 0.8374, 0.6647, 0.9632], ["O", 0.7138, 0.5416, 0.9161], ["O", 0.6649, 0.8077, 0.6606], ["O", 0.821, 0.461, 0.7233], ["Nb", 0.8735, 0.5276, 0.9317], ["O", 0.5007, 0.0228, 0.962], ["O", 0.9066, 0.0336, 0.7121], ["Hf", 0.4023, 0.4653, 0.806], ["O", 0.3266, 0.6537, 0.9619], ["O", 0.375, 0.2816, 0.7432], ["O", 0.8252, 0.3466, 0.9118], ["O", 0.8045, 0.1538, 0.9621], ["O", 0.5524, 0.6675, 0.9095], ["O", 0.7479, 0.4708, 0.8342], ["O", 0.1555, 0.8119, 0.662], ["O", 0.0164, 0.7367, 0.8472], ["O", 0.9208, 0.7738, 0.7154], ["O", 0.0048, 0.6792, 0.9091], ["O", 0.4839, 0.5062, 0.6595], ["O", 0.1835, 0.3025, 0.8151], ["Hf", 0.6088, 0.3073, 0.8074], ["O", 0.9929, 0.5146, 0.9632], ["O", 0.2787, 0.3318, 0.9123], ["O", 0.0435, 0.4684, 0.7652], ["O", 0.6104, 0.941, 0.777], ["O", 0.576, 0.4748, 0.7843], ["Nb", 0.4652, 0.8765, 0.8089], ["O", 0.5013, 0.1466, 0.9125], ["Nb", 0.324, 0.0041, 0.938], ["O", 0.3484, 0.6865, 0.6611], ["O", 0.6405, 0.2824, 0.7625], ["O", 0.5063, 0.5241, 0.9615], ["O", 0.1411, 0.3311, 0.6578], ["O", 0.6726, 0.8351, 0.8615], ["O", 0.1858, 0.9753, 0.7316], ["Nb", 0.3179, 0.1475, 0.7107], ["O", 0.0548, 0.4964, 0.8306], ["O", 0.8384, 0.6796, 0.6613], ["O", 0.3861, 0.7289, 0.7212], ["O", 0.9585, 0.6737, 0.7833], ["Nb", 0.1244, 0.1772, 0.9322], ["O", 0.1739, 0.0347, 0.9164], ["O", 0.7393, 0.1531, 0.7247], ["O", 0.1946, 0.8538, 0.9639], ["Hf", 0.0808, 0.8697, 0.8834], ["Nb", 0.9418, 0.5808, 0.8213], ["Nb", 0.7239, 0.7152, 0.9309], ["O", 0.1682, 0.1915, 0.7027], ["Hf", 0.62, 0.16, 0.6887], ["O", 0.4568, 0.5101, 0.8503], ["O", 0.4067, 0.2674, 0.8189], ["Hf", 0.8458, 0.0179, 0.8744], ["O", 0.3279, 0.1448, 0.6634], ["Nb", 0.7627, 0.9869, 0.7498], ["Hf", 0.9928, 0.3034, 0.811]]}, "definitions": "The barrier for holes is the channel's valence edge less the insulator's, and that for electrons is the insulator's conduction edge less the channel's. By our own rule, the glass's valence edge passes over one filled level for every 20 anions, which in oxides usually puts it 0.2 to 0.7 eV under the highest, and with nitrogen can put it further. Its conduction edge passes over up to as many empty levels that are spread over fewer than ten atoms.", "run_times": ["r²SCAN and HSE06 on the channel's crystal (8 atoms): 8 s on 16 vCPUs (Intel Xeon).", "melt, quench and vibrations of the glass with PET-MAD, 6 runs (104 atoms): 812 to 905 s each on 4 vCPUs (Intel Xeon).", "r²SCAN relaxation of the glass in the DFT code, 6 runs (104 atoms): 256 to 833 s each on 16 vCPUs (AMD EPYC, Intel Xeon).", "levels of the glass in the DFT code, once with HSE06 and twice with dielectric-dependent PBE0, 6 runs (104 atoms): 394 to 778 s each on 16 vCPUs (AMD EPYC, Intel Xeon).", "melt and quench of the insulator on the channel with PET-MAD, 10 runs (271 atoms): 576 to 1,947 s each on 16 vCPUs (AMD EPYC, Intel Xeon).", "r²SCAN relaxation of the stack in the DFT code, 10 runs (367 atoms): 253 to 1,104 s each on 16 vCPUs (AMD EPYC, Intel Xeon)."]}